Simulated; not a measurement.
{"formula": "La4RuCu3", "space_group": "P4/mmm", "property": "relaxed structure and formation energy", "method": {"name": "r²SCAN", "program": "dft", "known_error": "On alloys and other crystals with few anions or none in our tests, it missed measured formation enthalpies by 0.05 eV per atom and volumes by 1.5% on average. Its competing phases and elements may have used any of our builds. Put on one zero, their energies agreed within 0.13 meV per atom in nine of ten, but about one magnetic run in fifty ended in another state."}, "notes": ["A learned potential took the relaxation's first steps, and DFT finished it. No distortion of lower symmetry was looked for, except any that an order of spins or orbitals brings, so the crystal may be unstable against one.", "The hull is built from a list of measured and predicted phases of these elements, in the same method. Most of those were relaxed by a learned potential and then loosely by DFT, which in a few left the potential's cell as it was.", "In our tests the cohesive energies of 22 transition metals missed by 0.4 eV per atom on average, and a compound carries its elements' errors in proportion.", "The states at the Fermi level are averaged over about 0.1 eV.", "A label such as La1 counts that element's sites, in the structure's order.", "The formation energy is relative to double hcp La, hcp Ru and fcc Cu.", "Our list of phases has no other structure of this formula, so none was compared."], "values": {"formation_energy_eV_per_atom": -0.125, "energy_above_hull_meV_per_atom": 113, "cohesive_energy_eV_per_atom": 4.34, "band_gap_eV": 0.0, "states_at_fermi_level_per_eV_per_atom": 0.76, "unenhanced_sommerfeld_coefficient_mJ_per_K2_per_mol_of_atoms": 1.79, "density_g_per_cm3": 7.38, "volume_Å3_per_atom": 23.82, "magnetic_order": "none", "dimensions_of_bonding": 3, "is_polar": false, "nearest_neighbours_Å": {"La–Ru": 3.08, "La–Cu": 3.1}, "neighbours": {"La1": "4 Ru at 3.08 Å, 4 Cu at 3.23 Å and 6 La (1 at 3.49, 4 at 3.59 and 1 at 3.77 Å)", "La2": "8 Cu (4 at 3.10 and 4 at 3.16 Å) and 6 La (4 at 3.59 and 2 at 3.77 Å)", "Ru": "8 La at 3.08 Å and 4 Ru at 3.59 Å", "Cu1": "8 La at 3.16 Å", "Cu2": "8 La (4 at 3.10 and 4 at 3.23 Å)"}, "shortest_distances_of_other_pairs_Å": {"Cu–Cu": 3.59, "Ru–Cu": 3.73}, "lowest_mixture_of_other_formulas": [{"formula": "LaCu2", "space_group": "P6/mmm", "share_of_atoms": 0.562, "formation_energy_eV_per_atom": -0.195, "structure_is_from": "the Materials Project"}, {"formula": "La2Ru", "space_group": "Pnma", "share_of_atoms": 0.281, "formation_energy_eV_per_atom": -0.319, "structure_is_from": "OQMD"}, {"formula": "La4Ru", "space_group": "I4_1/amd", "share_of_atoms": 0.156, "formation_energy_eV_per_atom": -0.244, "structure_is_from": "Alexandria"}], "energy_above_that_mixture_meV_per_atom": 113}, "structure": {"cell": {"a": 3.59, "c": 14.79}, "sites": [["La", "2g", 0, 0, 0.1179], ["La", "2g", 0, 0, 0.3727], ["Ru", "1c", 0.5, 0.5, 0], ["Cu", "1d", 0.5, 0.5, 0.5], ["Cu", "2h", 0.5, 0.5, 0.2524]], "relaxed_in": "r²SCAN", "before_relaxation": {"source": "a guess, made by putting other elements into a known structure and scaling its cell", "space_group": "P4/mmm", "cell": {"a": 3.609, "c": 14.501}, "sites": [["La", "2g", 0, 0, 0.1193], ["La", "2g", 0, 0, 0.373], ["Ru", "1c", 0.5, 0.5, 0], ["Cu", "1d", 0.5, 0.5, 0.5], ["Cu", "2h", 0.5, 0.5, 0.2494]]}}, "notes_on_the_results": {"notes": ["No lower state came from starting with parallel or opposed spins."]}, "run_times": {"relaxation_and_ground_state": ["The learned potential PET-MAD, first guess at the structure, which DFT may not use (8 atoms): 12 s on 4 vCPUs (AMD EPYC).", "r²SCAN single point, 17 runs: from 8 s (8 atoms, 200 k-points, light settings) to 56 s (16 atoms, 98 k-points, spin-polarised, light settings) on 4 vCPUs, summing to 7.8 min.", "r²SCAN single point (16 atoms, 128 k-points, spin-polarised, light settings): 39 s on 16 vCPUs (Intel Xeon).", "r²SCAN relaxation (8 atoms, 256 k-points, 5 steps): 29 s on 4 vCPUs (Intel Xeon).", "r²SCAN single point with band energies (8 atoms, 256 k-points, bands at 130 k-points): 7 s on 16 vCPUs (AMD EPYC).", "Together these used 46 vCPU-minutes."]}}